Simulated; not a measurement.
{"formula": "Tl4SrMn3F12", "space_group": "Im-3m", "property": "refractive index and optical absorption", "method": {"name": "r²SCAN+U by independent particles, moved to HSE06's gap, without excitons, local fields, phonons or spin–orbit coupling", "program": "dft", "known_error": "We have no test on magnets, and in our tests on 54 other crystals with direct gaps over 1.2 eV, it missed the refractive index measured below the gap by 3% on average."}, "notes": ["In a magnet one shift for all transitions is crude, and those within an ion's own shell, which colour many such crystals, are missing. If p, d or f levels of Tl form a band edge, spin–orbit coupling mixes them, which can brighten a weak or forbidden transition, though not one that parity forbids.", "Spin–orbit coupling, which is left out, narrows the band gap by an estimated 0.22 eV, and may move the onsets by as much.", "The onsets share the error of HSE06's gap. In our tests on 44 magnetic insulators of 3d metals, HSE06 missed the measured gap, mostly an edge of absorption, by 0.7 eV on average, and was usually too wide.", "The remaining notes are on the crystal's structure and ground state.", "In our tests on five chlorides and bromides, the gap in r²SCAN with a U was up to 1.5 eV too narrow. We have tested no fluoride, whose gap may be several eV too narrow.", "With spin–orbit coupling a gap in r²SCAN+U is usually too narrow, so it needn't be nearer the real one than the gap without.", "r²SCAN+U can choose the wrong magnetic order, or give one to a crystal that really has none."], "caution": "The crystal's structure or ground state is in some doubt; see the notes after the results.", "values": {"refractive_index_at_long_wavelengths": 1.73, "electronic_permittivity": 2.99, "refractive_index_at_589_nm": 1.76, "abbe_number": 36, "onset_of_direct_absorption_at_1_per_μm_eV": 4.45, "onset_above_band_gap_eV": 0.84, "onset_of_direct_absorption_at_10_per_μm_eV": 5.95, "direct_absorption_at_589_nm_per_μm": 0, "efficiency_of_an_ideal_solar_cell_0.5_μm_thick_by_direct_absorption_percent": 0.0}, "structure": {"cell": {"a": 8.719}, "sites": [["Tl", "8c", 0.25, 0.25, 0.25], ["Sr", "2a", 0, 0, 0], ["Mn", "6b", 0, 0.5, 0.5], ["F", "12d", 0.25, 0, 0.5], ["F", "12e", 0.2666, 0, 0]], "relaxed_in": "r²SCAN+U (U = 1.7 eV on Mn)", "starting_structure": "a calculated one from the Alexandria database"}, "ground_state": {"method": "r²SCAN+U", "program": "dft", "energy_above_hull_meV_per_atom": 44, "magnetic_order": "antiferromagnetic"}, "notes_on_the_results": {"notes": ["Every transition is moved up by 0.99 eV, which makes the least direct gap 3.79 eV, as in HSE06. The band gap in HSE06 is 3.60 eV, and without phonons nothing is absorbed between the two.", "The transition across r²SCAN+U's least direct gap is forbidden or nearly so: its Kane energy 2|p|²/m is under 0.01 eV. The first transition at that point whose mean Kane energy is 1 eV or more lies 1.94 eV higher.", "Direct absorption that is under 1 per μm, but can still matter in a thick piece, begins at the least direct gap of 3.79 eV.", "Up to 11 eV, the mean ε₂, smoothed, has peaks of 4.3 at 8.3 eV and 3.4 at 9.5 eV.", "The remaining notes are on the crystal's structure and ground state.", "The ground state's band edges weren't searched for again with spin–orbit coupling, so its gap with that may be too wide."]}, "run_times": {"this_property": ["HSE06 single point (40 atoms, 2×2×2 k-mesh, spin-polarised): 6.1 min on 16 vCPUs (AMD EPYC).", "r²SCAN+U single point with independent-particle optics, 2 runs (40 atoms, 54 k-points, spin-polarised): 31 s (1 k-point for the optics, 107 empty bands) and 24 min (174 empty bands) on 16 vCPUs.", "Together these used 8.1 vCPU-hours."]}}